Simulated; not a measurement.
{"layers_of": "Me-amd", "formula": "C4H9N2", "series": "Only the coverage changes.", "abbreviations": {"Me-amd": "N,N'-dimethylacetamidinate, C4H9N2"}, "face": "CoSi(100)", "about": "Part of a network of reactions for the thermal atomic layer deposition of CoSi on itself. The slab was cut from the crystal at rev-vdW-DF2's lattice (a = 4.419 Å), and is 7.5 Å thick, with its lowest 50% of atoms held and Co and Si outermost. In rev-vdW-DF2 it had the lowest surface energy, by only 1 to 3%, of 29 endings of 6 low-index faces that aren't polar, each in its smallest cell, at chemical potentials midway between those of the film's equilibria with its two neighbouring solids. In rev-vdW-DF2's tests of this slab with Cl, CO and an adatom, a finer k-mesh than the energies' moved an energy of adsorption by up to 0.008 eV (0.5%), a wider cell (where the site was the same) by 0.005 eV (0.3%), and more held layers by 0.01 eV (0.7%), where the percentages are of those energies' mean size. The clean slab has no moment in rev-vdW-DF2, but r²SCAN+rVV10 has a magnetic state that is 20 meV an atom lower, which isn't used.", "method": "Plane-wave PAW DFT in our DFT code. rev-vdW-DF2 made the structures and vibrations, from starts that learned potentials proposed, and r²SCAN+rVV10, optB88-vdW and RPBE are single points on those structures. optB88-vdW is close kin to rev-vdW-DF2, so their agreement shows little. RPBE has no dispersion, so it binds large fragments too weakly, to the slab and to each other. A star marks what is adsorbed. Energies are electronic, with no zero-point energy unless they say so. PET-MAD ran with D3 dispersion. The slab is Co48Si48, with its lowest 48 atoms held, in a cell of 1.17 nm² by 27.5 Å, with a dipole correction. Its k-mesh is 2×2 shifted for structures and 3×3 for energies, which are extrapolated from a Gaussian smearing of 0.2 eV. Each energy had a search for lower electronic states. rev-vdW-DF2's also tested for a magnet, and the other methods have spin only where it found one. Each layer is the lowest that was found with every copy whole and touching the slab, and with no atom of the slab over about 1.8 Å from its site. It has to repeat with the cell, so an order that doesn't fit is missed. Copies may not come within bonding distance, of about 1.25 single bonds, except by metal, Si or B atoms, or as bare P. Nothing here tests a layer against breaking up, or against a compound of the film. The cell holds only a few copies, and some counts can't pack evenly in it. So where the binding jumps, and by how much, depends on the cell as well as on the ligand. ", "known_errors": ["Against 9 binding energies of H, O and small molecules on Ru, Rh and Ir, derived from measurements, the mean absolute error was 0.33 eV (29% of the mean size) in rev-vdW-DF2, 0.49 (43%) in r²SCAN+rVV10, 0.33 (29%) in optB88-vdW and 0.29 (25%) in RPBE. In rev-vdW-DF2, all of them were too strong. RPBE's error is mostly that of NH₃ and two alkanes, which it binds too weakly or not at all. In rev-vdW-DF2, 7 differences between them of over 0.2 eV (0.61 on average) were 25% off, and 100% had the right sign. So rev-vdW-DF2 missed our pass mark (0.2 eV and 25%, with differences under 50% off and 85% right in sign). Trends between faces are barely tested. No measured case had a halogen, a precursor or a large ligand, or was on Mo or a compound.", "Against the 7 densest layers seen in vacuum on Ru and Rh, the mean absolute error was 0.10 of a layer (17% of the mean size) in rev-vdW-DF2, 0.14 (23%) in r²SCAN+rVV10, 0.10 (17%) in optB88-vdW and 0.08 (14%) in RPBE. Ours end where one more molecule binds by under 30 kT, partly at assumed temperatures, and Cl's and Br's were 56% and 31% too dense in rev-vdW-DF2, though slow sticking may limit the measured ones. Against 2 measured falls of binding with coverage on Ru, the mean absolute error was 0.18 eV (41% of the mean size) in rev-vdW-DF2, 0.15 (34%) in r²SCAN+rVV10, 0.18 (40%) in optB88-vdW and 0.07 (16%) in RPBE. So rev-vdW-DF2 met our pass mark (20% in the layers, and 0.2 eV and 50% in the falls). No measured case was of a large ligand, or on Mo or a compound.", "For 42 random fragments and faces, a search twice as long from another seed differed by 0.010 eV a copy on average over 216 counts (4% of their mean change with coverage), and 0.24 at worst, where no atom of the slab had moved by over 0.8 Å. Where one had, it was 0.037 eV a copy on average over 69 counts (11% of their mean change with coverage), and 0.23 at worst.", "In 54 random cases with no spin in the narrower cells, VASP's r²SCAN+rVV10 gave the changes in a copy's mean energy with coverage within 0.011 eV of this program's on average (2.4% of their mean size), and 0.05 eV at worst."], "search": "At each count the learned potential PET-MAD began 48 to 96 relaxations, of ordered and random arrangements and of changes to the lowest. Another learned potential also ranked the lowest, with short anneals. DFT relaxed up to 4 of each count, and a lower one may exist.", "reaction": "4 CH4(g) + 2 NH3(g) → Me-amd* + 6.5 H2(g)", "how_to_read": "A further copy's energy is the mean for those added since the row before. Structures have z from the clean slab's highest atom, and leave out H. Distances between copies leave out H.", "clean_face_in_rev-vdW-DF2": {"sides_Å": [[12.5, 0.0], [-3.12, 9.37]], "repeats_of_its_smallest_cell": 6, "work_function_eV": 4.79, "highest_atoms_Å": "Si 7.82 3.70 -2.17; Si 10.94 0.57 -2.17; Si 1.57 3.70 -2.17; Si 4.69 0.57 -2.17; Si 4.69 6.82 -2.17; Si -1.56 6.82 -2.17; Co 5.61 4.66 -2.16; Co 8.74 1.54 -2.16; Co -0.64 4.66 -2.16; Co 2.48 1.54 -2.16; Co 2.48 7.79 -2.16; Co 8.73 7.79 -2.16; Co 4.73 2.49 -0.87; Co 4.74 8.74 -0.87; Co 10.98 2.49 -0.86; Co -1.52 8.74 -0.87; Co 1.61 5.62 -0.87; Co 7.86 5.61 -0.87; Si 6.86 1.55 -0.64; Si 6.86 7.79 -0.64; Si 0.61 1.55 -0.64; Si 0.61 7.80 -0.64; Si 3.73 4.67 -0.64; Si 9.98 4.67 -0.64; Si 6.35 4.07 0.00; Si 9.47 0.95 0.00; Si 0.10 4.08 0.00; Si 3.22 0.95 0.00; Si 3.22 7.20 0.00; Si 9.47 7.20 0.00; Co 8.46 3.07 -0.07; Co 8.46 9.32 -0.07; Co 2.21 3.08 -0.07; Co 2.21 9.33 -0.07; Co 5.34 6.20 -0.07; Co -0.91 6.20 -0.07"}, "layers": [{"copies": 1, "per_nm²": 0.9, "each_further_copy_eV": {"rev-vdW-DF2": 2.4, "r²SCAN+rVV10": 2.8, "optB88-vdW": 2.27, "RPBE": 4.35, "range": "2.08 eV, 70% of their mean size (0.53 eV without RPBE)", "signs": "agree"}, "in_rev-vdW-DF2": {"copies_by_their_bonds": {"N to 1 Co; N to 1 Si": 1}, "bonds_to_the_slab_Å": {"N–Co": "1.92", "N–Si": "1.83"}, "mean_bader_charge_e": -0.65, "work_function_eV": 3.71, "largest_move_of_a_slab_atom_Å": 0.15, "structure_Å": "C 0.34 6.38 2.72; N -0.91 6.48 1.96; C -2.00 6.86 2.62; C -1.95 7.12 4.10; N -3.16 7.04 1.94; C -4.42 7.19 2.67"}}, {"copies": 2, "per_nm²": 1.7, "each_further_copy_eV": {"rev-vdW-DF2": 2.46, "r²SCAN+rVV10": 2.88, "optB88-vdW": 2.28, "RPBE": 4.6, "range": "2.32 eV, 76% of their mean size (0.60 eV without RPBE)", "signs": "agree"}, "mean_of_all_copies_eV": {"rev-vdW-DF2": 2.43, "r²SCAN+rVV10": 2.84, "optB88-vdW": 2.27, "RPBE": 4.48}, "in_rev-vdW-DF2": {"copies_by_their_bonds": {"N to 1 Co; N to 1 Si": 2}, "bonds_to_the_slab_Å": {"N–Co": "1.93", "N–Si": "1.84"}, "to_the_nearest_other_copy_Å": "3.65", "mean_bader_charge_e": -0.69, "work_function_eV": 3.08, "largest_move_of_a_slab_atom_Å": 0.16, "structure_Å": "C 0.34 6.42 2.71; N -0.92 6.49 1.96; C -2.00 6.90 2.61; C -1.92 7.26 4.08; N -3.17 7.05 1.94; C -4.42 7.25 2.67; C 9.71 3.15 2.73; N 8.46 3.31 1.98; C 7.37 3.66 2.64; C 7.39 3.80 4.14; N 6.22 3.89 1.96; C 4.96 4.04 2.69"}}, {"copies": 3, "per_nm²": 2.6, "each_further_copy_eV": {"rev-vdW-DF2": 2.5, "r²SCAN+rVV10": 2.93, "optB88-vdW": 2.26, "RPBE": 4.88, "range": "2.62 eV, 83% of their mean size (0.67 eV without RPBE)", "signs": "agree"}, "mean_of_all_copies_eV": {"rev-vdW-DF2": 2.45, "r²SCAN+rVV10": 2.87, "optB88-vdW": 2.27, "RPBE": 4.61}, "in_rev-vdW-DF2": {"copies_by_their_bonds": {"N to 1 Co; N to 1 Si": 3}, "bonds_to_the_slab_Å": {"N–Co": "1.93", "N–Si": "1.85"}, "to_the_nearest_other_copy_Å": "3.65", "mean_bader_charge_e": -0.72, "work_function_eV": 2.69, "largest_move_of_a_slab_atom_Å": 0.16, "structure_Å": "C 6.56 6.22 2.74; N 5.33 6.41 1.98; C 4.24 6.79 2.64; C 4.27 6.97 4.14; N 3.09 7.01 1.97; C 1.84 7.25 2.69; C 3.44 3.10 2.74; N 2.20 3.29 1.98; C 1.12 3.66 2.64; C 1.15 3.85 4.14; N -0.03 3.89 1.97; C -1.28 4.12 2.69; C 12.81 -0.03 2.74; N 11.58 0.16 1.98; C 10.49 0.54 2.64; C 10.52 0.72 4.14; N 9.34 0.76 1.97; C 8.09 1.00 2.69"}}, {"copies": 4, "per_nm²": 3.4, "each_further_copy_eV": {"rev-vdW-DF2": 3.86, "r²SCAN+rVV10": 4.2, "optB88-vdW": 3.69, "RPBE": 7.29, "range": "3.60 eV, 76% of their mean size (0.51 eV without RPBE)", "signs": "agree"}, "mean_of_all_copies_eV": {"rev-vdW-DF2": 2.8, "r²SCAN+rVV10": 3.2, "optB88-vdW": 2.62, "RPBE": 5.28}, "in_rev-vdW-DF2": {"copies_by_their_bonds": {"N to 1 Co; N to 1 Si": 4}, "bonds_to_the_slab_Å": {"N–Co": "1.94 to 1.96", "N–Si": "1.86 to 1.87"}, "to_the_nearest_other_copy_Å": "2.96 to 3.04", "mean_bader_charge_e": -0.73, "work_function_eV": 2.47, "largest_move_of_a_slab_atom_Å": 0.18, "structure_Å": "C 6.70 0.29 2.56; N 5.39 0.19 1.94; C 4.29 0.43 2.63; C 4.21 0.36 4.14; N 3.14 0.71 1.96; C 2.02 1.28 2.71; C 6.54 6.64 2.69; N 5.30 6.46 1.95; C 4.18 6.60 2.62; C 4.17 6.81 4.12; N 3.02 6.62 1.93; C 1.77 6.36 2.60; C 4.85 3.55 2.64; N 6.13 3.62 1.97; C 7.28 3.53 2.66; C 7.27 3.54 4.17; N 8.42 3.42 2.00; C 9.62 3.70 2.77; C 7.95 10.24 2.78; N 8.58 9.17 2.02; C 9.15 8.19 2.67; C 9.17 8.11 4.18; N 9.71 7.17 1.97; C 11.00 6.69 2.43"}}, {"copies": 5, "per_nm²": 4.3, "each_further_copy_eV": {"rev-vdW-DF2": 6.16, "r²SCAN+rVV10": 6.43, "optB88-vdW": 6.05, "RPBE": 10.14, "range": "4.09 eV, 57% of their mean size (0.38 eV without RPBE)", "signs": "agree"}, "mean_of_all_copies_eV": {"rev-vdW-DF2": 3.47, "r²SCAN+rVV10": 3.85, "optB88-vdW": 3.31, "RPBE": 6.25}, "in_rev-vdW-DF2": {"copies_by_their_bonds": {"N to 1 Co; N to 1 Si": 4, "H to 1 Co; N to 1 Co; N to 1 Si": 1}, "bonds_to_the_slab_Å": {"H–Co": "1.81", "N–Co": "1.93 to 2.02", "N–Si": "1.83 to 1.90"}, "to_the_nearest_other_copy_Å": "2.64 to 2.90", "mean_bader_charge_e": -0.74, "work_function_eV": 2.31, "largest_move_of_a_slab_atom_Å": 0.26, "structure_Å": "C 0.82 6.36 2.37; N -0.54 6.43 1.86; C -1.55 6.70 2.64; C -1.46 6.83 4.15; N -2.79 6.82 2.09; C -3.90 6.95 2.99; C 3.15 3.95 2.75; N 2.09 3.38 1.96; C 0.94 3.42 2.60; C 0.86 3.38 4.11; N -0.18 3.52 1.88; C -1.38 3.76 2.61; C 8.31 3.82 3.02; N 8.56 2.76 2.06; C 8.98 1.65 2.61; C 8.94 1.40 4.10; N 9.53 0.68 1.82; C 10.91 0.40 2.21; C 5.71 2.53 2.39; N 5.92 3.87 1.92; C 5.72 4.95 2.69; C 5.62 4.86 4.20; N 5.59 6.12 2.10; C 5.55 7.25 3.02; C 1.58 0.55 2.53; N 2.89 0.48 1.92; C 3.97 0.11 2.63; C 3.92 0.01 4.14; N 5.09 -0.12 1.98; C 6.25 -0.47 2.76"}}, {"copies": 6, "per_nm²": 5.1, "each_further_copy_eV": {"rev-vdW-DF2": 10.21, "r²SCAN+rVV10": 10.88, "optB88-vdW": 10.0, "RPBE": 13.69, "range": "3.69 eV, 33% of their mean size (0.88 eV without RPBE)", "signs": "agree"}, "mean_of_all_copies_eV": {"rev-vdW-DF2": 4.6, "r²SCAN+rVV10": 5.02, "optB88-vdW": 4.42, "RPBE": 7.49}, "in_rev-vdW-DF2": {"copies_by_their_bonds": {"N to 1 Co; N to 1 Si": 4, "N to 1 Co": 2}, "bonds_to_the_slab_Å": {"N–Co": "1.90 to 2.06", "N–Si": "1.84 to 1.92"}, "to_the_nearest_other_copy_Å": "2.71 to 2.79", "mean_bader_charge_e": -0.63, "work_function_eV": 3.03, "largest_move_of_a_slab_atom_Å": 0.4, "structure_Å": "C 0.32 6.16 2.68; N -0.84 6.42 1.91; C -1.90 6.78 2.61; C -1.90 6.73 4.13; N -3.00 7.11 1.94; C -4.18 7.41 2.67; C 3.08 6.10 2.93; N 2.86 7.22 2.05; C 2.74 8.45 2.61; C 2.66 8.61 4.11; N 2.64 9.46 1.79; C 2.66 10.80 2.29; C 5.90 3.63 4.62; N 5.86 4.34 3.36; C 5.88 5.64 3.37; C 6.11 6.34 4.71; N 5.68 6.41 2.23; C 5.46 7.80 2.58; C -1.26 3.66 2.65; N -0.03 3.56 1.94; C 1.10 3.41 2.65; C 1.10 3.54 4.17; N 2.21 3.22 1.98; C 3.39 3.15 2.80; C 8.72 0.60 4.95; N 8.44 1.15 3.64; C 8.65 2.44 3.48; C 9.14 3.20 4.72; N 8.45 3.08 2.29; C 8.45 4.51 2.36; C -1.50 0.85 2.35; N -0.28 0.51 1.65; C 0.87 0.52 2.28; C 0.89 0.62 3.80; N 2.08 0.30 1.68; C 3.08 -0.26 2.55"}}], "denser_layers": "The search stopped once further copies bound over 3.5 eV more weakly than a lone one on PET-MAD. Beyond 4 in the cell further copies bind over 3.5 eV more weakly than a lone one in rev-vdW-DF2, so those rows are forced packings. A real layer may saturate well before that.", "lower_structures": ["In rev-vdW-DF2, with 6 in the cell, a start in which a copy rose out of contact with the slab ended 3.78 eV a cell lower, so that layer is at best metastable."], "whether_the_methods_agree_on_further_copies": {"margin_eV": 0.05, "on_each_member's_sign": {"agree": 6, "disagree": 0}, "on_each_pair's_order": {"agree": 12, "disagree": 0, "too_close_to_tell": 3}}, "run_times": ["a search for a fragment's layers with the learned potential PET-MAD (186 atoms): 4,928 s on 16 vCPUs (AMD EPYC).", "anneals by molecular dynamics, and relaxations with a learned potential, and not DFT, 6 runs (111 to 186 atoms): 95 to 141 s each on one shared H100.", "relaxations with a learned potential, and not DFT, 6 runs (111 to 186 atoms): 2 to 4 s each on one shared H100.", "rev-vdW-DF2 relaxation of a slab in our DFT code, 23 runs (96 to 186 atoms): 26 to 1,090 s each on 16 vCPUs (AMD EPYC, Intel Xeon).", "rev-vdW-DF2 single point on a slab in our DFT code, with a search for lower electronic states, 8 runs (96 to 186 atoms): 41 to 1,481 s each on 16 vCPUs (AMD EPYC, Intel Xeon).", "r²SCAN+rVV10 single point on a slab in our DFT code, with a search for lower electronic states, 7 runs (96 to 186 atoms): 155 to 304 s each on 16 vCPUs (AMD EPYC, Intel Xeon).", "optB88-vdW single point on a slab in our DFT code, with a search for lower electronic states, 7 runs (96 to 186 atoms): 55 to 209 s each on 16 vCPUs (AMD EPYC, Intel Xeon).", "RPBE single point on a slab in our DFT code, with a search for lower electronic states, 7 runs (96 to 186 atoms): 54 to 211 s each on 16 vCPUs (AMD EPYC, Intel Xeon)."]}